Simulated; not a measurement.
{"formula": "CuInTe2", "space_group": "I-42d", "property": "core-level binding energy in X-ray photoemission", "of": {"line": "Cu 2p3/2"}, "method": {"name": "HSE06 without the valence electrons' spin–orbit coupling, with a core electron taken out of one atom in a supercell of 64 atoms, and the valence electrons relaxed (ΔSCF)", "program": "dft", "known_error": "In our tests without moments, this calculation in HSE06 put 15 measured lines of elements past Ti too low by 0.4 to 2.8 eV, so only differences between one element's crystals should be set against measurements."}, "notes": ["The hole leaves the supercell charged. The DFT code adds 0.14 eV for its periodic images, with the electrons' permittivity of 11.4 to 11.9 that it gives in r²SCAN.", "Counted from the valence band's top, an energy tells as much of that top as of the atom's charge, and a spectrum that is counted from the Fermi level would lie higher.", "If the valence band's top is mainly of the p states of Te, spin–orbit coupling would raise it, and the energy with it, by tenths of an eV.", "The energies are the calculation's own, with no measured line to set their scale. In the supercell, the DFT code's search for a lower state of the electrons was off. Satellites, vibrations and surfaces are left out.", "The remaining notes are on the crystal's structure and ground state.", "The ground state's two gaps alone don't show whether spin–orbit coupling has inverted the bands.", "r²SCAN+rVV10 puts Cu's and Ag's filled d levels too high, so such a compound's gap is typically 0.6 to 1.1 eV too narrow, and can close.", "With spin–orbit coupling a gap in r²SCAN+rVV10 is usually too narrow, unless the bands are inverted, so it needn't be nearer the real one than the gap without."], "values": {"binding_energy_from_the_valence_band_top_eV": 930.08, "counted_from": "the valence band's top"}, "structure": {"cell": {"a": 6.197, "c": 12.416}, "sites": [["Cu", "4a", 0, 0, 0], ["In", "4b", 0, 0, 0.5], ["Te", "8d", 0.2157, 0.25, 0.125]], "relaxed_in": "r²SCAN+rVV10", "starting_structure": "a measured one from the Crystallography Open Database"}, "ground_state": {"method": "r²SCAN+rVV10", "program": "dft", "energy_above_hull_meV_per_atom": 0, "magnetic_order": "none"}, "notes_on_the_results": {"notes": ["The same calculation in plain r²SCAN gives 935.80 eV. Part of that difference is the core's own, and alike in all of the element's crystals."]}, "run_times": {"this_property": ["HSE06 single point (8 atoms, 72 k-points): 39 s on 16 vCPUs (AMD EPYC).", "r²SCAN DFPT permittivity and Born charges with their ground state (8 atoms, 147 k-points, 147-point k-mesh for the density and further k-points of its own for the field's response): 98 s on 16 vCPUs (AMD EPYC).", "pydefect, image-charge correction: 2 s on 4 vCPUs (AMD EPYC).", "HSE06 ΔSCF core-level binding energy from a ground state and a spin-polarised core-hole run (64 atoms, 9 k-points): 2.4 h on 32 vCPUs (Intel Xeon).", "r²SCAN+rVV10 single point (8 atoms, 72 k-points): 9 s on 4 vCPUs (AMD EPYC).", "r²SCAN single point (8 atoms, 72 k-points): 7 s on 4 vCPUs (AMD EPYC).", "r²SCAN ΔSCF core-level binding energy from a ground state and a spin-polarised core-hole run (64 atoms, 9 k-points): 4.2 min on 16 vCPUs (AMD EPYC).", "Together these used 79 vCPU-hours."]}}